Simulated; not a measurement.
{"formula": "Si0.938Cr0.062Se2", "space_group": "P2_1/c", "property": "random alloy", "of": {"alloy": "Si1-xCrxSe2", "x": 0.062}, "method": {"name": "r²SCAN+rVV10 on a special quasirandom cell of 48 atoms, at 0 K and without the entropy of mixing; the gap is HSE06's without spin–orbit coupling, from that cell's highest filled level to its lowest empty one", "program": "The DFT code, and icet 4.0 for the arrangement", "known_error": "In our tests on 44 magnetic insulators of 3d metals, HSE06 missed the measured gap, mostly an edge of absorption, by 0.7 eV on average, and was usually too wide."}, "notes": ["The gap is that of one small arrangement, whose outermost levels may lie on a few atoms, so it can differ in a larger cell.", "In our tests two codes' mixing energies differed by up to 1.3 meV per atom, which here would be 0.07 eV in the interaction parameter.", "Without a U, r²SCAN's gap in a compound with moments on an open d shell can be several times too narrow, or missing.", "HSE06 can hold up the moments of an open d shell, and open a false gap in a compound that is really a metal, or make a real gap far too wide.", "r²SCAN+rVV10 can choose the wrong magnetic order for an end member, or give one to a crystal that really has none.", "The cell holds a single Cr atom, so it shows an isolated impurity and no clusters.", "The distances are means over each shared site's 4 nearest atoms.", "Cr could take 2 kinds of site, and which it prefers wasn't sought."], "caution": "Some of these results are doubtful; see the notes after them.", "values": {"band_gap_eV": 1.42, "mixing_energy_meV_per_atom": 4.4, "interaction_parameter_eV_per_shared_site": 0.227, "formation_energy_eV_per_atom": -0.485, "net_spin_moment_μB_per_atom": 0.04, "mean_sizes_of_spin_moments_in_atomic_spheres_μB": {"Cr": 2.12}, "density_g_per_cm3": 3.83, "volume_Å3_per_atom": 27.07, "volume_above_vegards_law_percent": 0.1, "mean_nearest_neighbour_distances_Å": {"Si–Se": 2.29, "Cr–Se": 2.32}}, "structure": {"cell": {"a": 6.315, "b": 16.895, "c": 6.202, "beta": 100.89}, "sites": [[{"Si": 0.938, "Cr": 0.062}, "4e", 0.1245, 0.0644, 0.123], [{"Si": 0.938, "Cr": 0.062}, "4e", 0.3681, 0.1952, 0.3612], ["Se", "4e", 0.0087, 0.0492, 0.7535], ["Se", "4e", -0.0044, 0.6812, 0.2572], ["Se", "4e", 0.4971, 0.1912, 0.7324], ["Se", "4e", 0.4873, 0.0771, 0.2456]], "relaxed_in": "r²SCAN+rVV10", "starting_structure": "one between the relaxed SiSe2 and CrSe2, both begun in the structure of SiSe2, which is a calculated one from the Materials Cloud three-dimensional crystals database, as copied in the data set Massive Atomic Diversity"}, "ground_state": {"method": "r²SCAN+rVV10", "program": "dft", "energy_above_hull_meV_per_atom": 31}, "notes_on_the_results": {"notes": ["Those differ slightly, which adds to the error of any difference between the runs, and can by itself fail a check.", "CrSe2 keeps this space group, but differs much from SiSe2 in its atoms' places or its cell's shape, and the mixing energy and Vegard's law are taken from that form.", "Among measured and predicted phases the hull is of another form of SiSe2 (P2_1/c), Cr2Se3 (R-3) and Se, and lies 27 meV per atom below those end members.", "The cell's spins were started in the ferromagnetic order that was found for CrSe2. No other start was tried, so a lower state may exist, and a real alloy's spins may be disordered. The mixing energy is taken from each end member's own lowest state, which for SiSe2 has no moments.", "One atom has most of the cell's spin, so the net moment is an isolated impurity's, and tells of no order.", "The structure is the supercell's average, in SiSe2's symmetry, and the atoms lie up to 0.05 Å from its sites. A learned potential took the relaxation's first steps, and DFT finished it.", "The formation energy is relative to diamond Si, antiferromagnetic bcc Cr and trigonal Se.", "The SiSe₂ on the hull lies 15 meV per atom below a measured form, which is in space group Ibam (COD 2107125)."]}, "run_times": {"this_property": ["The learned potential PET-MAD, first guess at the structure, which DFT may not use (24 atoms): 15 s on 4 vCPUs (AMD EPYC).", "r²SCAN+rVV10 single point (24 atoms, 16 k-points, spin-polarised): 15 s on 16 vCPUs (AMD EPYC).", "r²SCAN+rVV10 relaxation (24 atoms, 16 k-points, 9 steps): 30 s on 16 vCPUs (Intel Xeon).", "r²SCAN+rVV10 relaxation (24 atoms, 64 k-points, 2 steps): 4 s on one H100 GPU.", "r²SCAN+rVV10 single point with band energies (24 atoms, 16 k-points, bands at 63 k-points): 3 s on one H100 GPU.", "r²SCAN+rVV10 single point with band energies (24 atoms, 16 k-points, bands at 12 k-points): 43 s on 4 vCPUs (Intel Xeon).", "r²SCAN+rVV10 single point with band energies (24 atoms, 16 k-points, bands at 30 k-points): 47 s on 16 vCPUs (Intel Xeon).", "The learned potential PET-OMat, first guess at the structure, which DFT may not use (24 atoms): 16 s on 4 vCPUs (AMD EPYC).", "r²SCAN+rVV10 single point, 93 runs: from 9 s (24 atoms, 60 k-points, light settings) to 3.5 min (24 atoms, 60 k-points, spin-polarised, light settings) on 16 vCPUs, summing to 87 min.", "r²SCAN+rVV10 relaxation, 27 runs: from 28 s (24 atoms, 24 k-points, spin-polarised, 4 steps) to 11 min (24 atoms, 64 k-points, spin-polarised, 18 steps) on 16 vCPUs, summing to 73 min.", "r²SCAN+rVV10 single point, 6 runs (spin-polarised, light settings): from 5.8 min (24 atoms, 60 k-points) to 15 min (48 atoms, 36 k-points) on 16 vCPUs, summing to 56 min.", "r²SCAN+rVV10 single point, 6 runs (spin-polarised, light settings): from 7.5 min (48 atoms, 36 k-points) to 17 min (24 atoms, 60 k-points) on 32 vCPUs, summing to 77 min.", "r²SCAN+rVV10 single point, with its SCF unconverged, 2 runs (24 atoms, 60 k-points, spin-polarised, light settings): 7.3 to 13 min each on 16 vCPUs (AMD EPYC).", "r²SCAN+rVV10 single point with band energies, 4 runs (spin-polarised): from 2.4 min (24 atoms, 168 k-points, bands at 148 k-points) to 13 min (48 atoms, 90 k-points, bands at 104 k-points) on 16 vCPUs, summing to 30 min.", "The learned potential PET-OMat, relaxations of the shaken end members, with the choice of their supercell (48 atoms): 1.8 min on 4 vCPUs (AMD EPYC).", "icet and the learned potential PET-OMat, search for a special quasirandom structure, and its relaxation to start DFT from (48 atoms): 2.2 min on 4 vCPUs (AMD EPYC).", "r²SCAN+rVV10 relaxation, unconverged (48 atoms, 32 k-points, spin-polarised, 6 steps): 17 min on 16 vCPUs (Intel Xeon).", "HSE06 single point with band energies (48 atoms, 4 k-points, bands at 3 k-points, spin-polarised): 2.4 min on 32 vCPUs (AMD EPYC).", "Together these used 118 vCPU-hours and 7 s of an H100.", "Its runs, timed or not, include those on its pure end members."]}}